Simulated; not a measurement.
{"formula": "C16H20Mo6N6NiO22", "space_group": "P-1", "property": "orbital make-up of the electronic states", "method": {"name": "r²SCAN+rVV10, with Löwdin's projections of the states", "program": "our DFT code", "known_error": "In our tests on 61 crystals, our DFT code and VASP agreed within 0.05 eV on a centre and 1 point on a share nine times in ten, but another choice of orbitals often changes a share by 10 to 60% of itself, and typically moves a centre by 0.1 eV, or by 0.3 for an early metal's d and 0.7 for a metal's p."}, "notes": ["Our DFT code projects the states on free atoms' orbitals, made orthogonal by Löwdin's method, and our own script averages over energy, so counts and shares are approximate.", "A shell's centre is the mean energy of the middle 80% of its filled states, over all its element's atoms, and its marks are the means around their 10% and 90% points. Its count includes its share of the bonds, so a formally empty shell has one too.", "Energies are from the valence-band top, and states are counted down to −12 eV. A shell may have gaps between its marks, so its centre is a mean and needn't be a level. Weight in a distant band can pull a mark far out, and the centre too.", "The shares of the highest filled and the lowest empty state are means over any states that are degenerate with them. Those within 0.3 eV can differ, since a flatter band nearby can outweigh that state.", "The rest of the states lies in shells that aren't named, such as most elements' outer s, or in no orbital, as between the atoms. Most metals' empty p shells aren't projected on, so their neighbours' counts and shares take in part of that weight.", "The remaining notes are on the crystal's structure and ground state.", "Without a U, the gap in r²SCAN+rVV10 of a compound with moments on an open d shell can be several times too narrow.", "r²SCAN+rVV10 can choose the wrong magnetic order, or give one to a crystal that really has none."], "caution": "Some of these results are doubtful; see the notes after them.", "values": {"filled_shells": {"Ni 3d": {"electrons_per_atom": 8.2, "centre_eV": -1.27, "lower_mark_eV": -4.5, "upper_mark_eV": -0.1}, "Mo 4d": {"electrons_per_atom": 3.4, "centre_eV": -4.68, "lower_mark_eV": -6.3, "upper_mark_eV": -3.1}, "C 2p": {"electrons_per_atom": 2.7, "centre_eV": -5.06, "lower_mark_eV": -9.8, "upper_mark_eV": -1.2}, "O 2p": {"electrons_per_atom": 4.8, "centre_eV": -3.16, "lower_mark_eV": -5.9, "upper_mark_eV": -1.4}, "N 2p": {"electrons_per_atom": 3.4, "centre_eV": -5.95, "lower_mark_eV": -10.4, "upper_mark_eV": -1.2}, "H 1s": {"electrons_per_atom": 0.6, "centre_eV": -6.77, "lower_mark_eV": -10.3, "upper_mark_eV": -3.9}}, "shares_within_0.3_eV_of_the_valence_band_top_percent": {"Ni 3d": 66, "O 2p": 13, "N 2p": 8, "C 2p": 7, "Mo 4d": 2, "the rest": 3}, "shares_within_0.3_eV_of_the_conduction_band_bottom_percent": {"Mo 4d": 61, "O 2p": 31, "C 2p": 1, "Ni 3d": 1, "the rest": 5}, "shares_of_the_highest_filled_state_percent": {"Ni 3d": 64, "C 2p": 20, "N 2p": 10, "O 2p": 5, "the rest": 1}, "shares_of_the_lowest_empty_state_percent": {"Mo 4d": 67, "O 2p": 27, "the rest": 6}, "other_spins_edge_below_the_valence_band_top_eV": 0.06, "other_spins_edge_above_the_conduction_band_bottom_eV": 0.01, "top_and_bottom_have_opposite_spins": true}, "structure": {"cell": {"a": 7.587, "b": 9.98, "c": 10.131, "alpha": 106.48, "beta": 92.34, "gamma": 99.36}, "sites": [["Ni", "1a", 0, 0, 0], ["Mo", "2i", -0.0041, 0.0952, 0.3793], ["Mo", "2i", 0.3049, 0.1949, 0.6426], ["Mo", "2i", 0.5059, 0.9257, 0.6427], ["C", "2i", 0.1597, 0.725, 0.8866], ["C", "2i", 0.1673, 0.6089, 0.3016], ["C", "2i", 0.1832, 0.6451, 0.0681], ["C", "2i", 0.2189, 0.6181, 0.9302], ["C", "2i", 0.2143, 0.5388, 0.3927], ["C", "2i", 0.2225, 0.5723, 0.1677], ["C", "2i", 0.3217, 0.4628, 0.1305], ["C", "2i", 0.368, 0.3984, 0.2266], ["O", "2i", -0.0013, 0.7279, 0.5901], ["O", "2i", 0.0077, 0.0325, 0.2014], ["O", "2i", 0.047, 0.1256, 0.5974], ["O", "2i", 0.2541, 0.9598, 0.6194], ["O", "2i", 0.2578, 0.088, 0.4086], ["O", "2i", 0.2603, 0.1055, 0.0199], ["O", "2i", 0.3181, 0.2372, 0.8203], ["O", "2i", 0.3338, 0.3545, 0.6057], ["O", "2i", 0.4251, 0.7515, 0.6283], ["O", "2i", 0.451, 0.9935, 0.1829], ["O", "2i", 0.4805, 0.8732, 0.4055], ["N", "2i", 0.0912, 0.8121, 0.9895], ["N", "2i", 0.1049, 0.7616, 0.0979], ["N", "2i", 0.3147, 0.438, 0.3542], ["H", "2i", 0.0662, 0.816, 0.1896], ["H", "2i", 0.0893, 0.6918, 0.3369], ["H", "2i", 0.1622, 0.742, 0.7863], ["H", "2i", 0.1757, 0.5616, 0.4968], ["H", "2i", 0.2762, 0.5314, 0.8689], ["H", "2i", 0.2999, 0.1364, 0.9407], ["H", "2i", 0.3471, 0.0547, 0.0483], ["H", "2i", 0.3485, 0.3896, 0.4261], ["H", "2i", 0.3625, 0.4263, 0.0272], ["H", "2i", 0.4475, 0.3158, 0.2063]], "relaxed_in": "r²SCAN+rVV10", "starting_structure": "a measured one from the Crystallography Open Database"}, "ground_state": {"method": "r²SCAN+rVV10", "program": "our DFT code", "energy_above_hull_meV_per_atom": 152, "magnetic_order": "ferromagnetic", "kind_of_order_is_decided_in_this_method": false}, "notes_on_the_results": {"notes": ["What a shell has below the lowest energy that is counted, as in the 2s bands of N, O and F, is left out, so its count can be short. That limit may run through a band here, so the marks and centres of N 2p and H 1s may depend on it.", "The remaining notes are on the crystal's structure and ground state.", "The magnetic order is undecided, since the lowest states are too close to rank with confidence. The spins lie 7.6 Å or more apart and hardly couple, so they would be paramagnetic at all but the lowest temperatures."]}, "run_times": {"this_property": ["Our DFT code, r²SCAN+rVV10 single point with density of states (71 atoms, 36 k-points, 288-point k-mesh for the density of states, spin-polarised): 12 min on 16 vCPUs (AMD EPYC)."]}}